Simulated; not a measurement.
{"formula": "La2MnAuN", "space_group": "P4/mmm", "property": "altermagnetism and spin splitting", "method": {"name": "r²SCAN", "program": "dft", "known_error": "Its classing of a given order agreed with a second analysis for all 137 antiferromagnets in our tests, so it is as sure as the calculated order and structure."}, "notes": ["The values leave out spin–orbit coupling.", "The remaining notes are on the crystal's structure and ground state.", "r²SCAN can give a metal moments that are too large, or that the real one lacks, and can choose the wrong order."], "caution": "The crystal's structure or ground state is in some doubt; see the notes after the results.", "structure": {"cell": {"a": 5.293, "c": 3.826}, "sites": [["La", "2e", 0, 0.5, 0.5], ["Mn", "1a", 0, 0, 0], ["Au", "1c", 0.5, 0.5, 0], ["N", "1b", 0, 0, 0.5]], "relaxed_in": "r²SCAN", "starting_structure": "a calculated one from the Alexandria database"}, "values": {"is_altermagnet": false, "largest_spin_moment_within_a_sphere_μB": 2.96}, "ground_state": {"method": "r²SCAN", "program": "dft", "energy_above_hull_meV_per_atom": 30, "magnetic_order": "antiferromagnetic"}, "notes_on_the_results": {"notes": ["In the calculated order, spins are opposed in all of the Mn–Mn pairs at 3.83 Å and in half at 5.29 Å. The real crystal's pattern can be another.", "It isn't an altermagnet, since a translation takes one spin's atoms to the other's, which makes the two spins' bands the same at every k-point. None of the orders that were searched is one.", "The remaining notes are on the crystal's structure and ground state.", "In its magnetic order, a distortion strains the crystal by up to 0.8% and shifts atoms by up to 0.02 Å, which is averaged out in the structure that is given."]}}